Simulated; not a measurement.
{"material": "amorphous SiO₂/largely crystalline HfO₂ with an oxide layer of 75% Ga and 25% Nb", "family": "dipole layers between amorphous silica and largely crystalline hafnia", "design": {"dopant": "Nb", "codopant": "Ga", "share": 75}, "added_cations_1e14_per_cm2": {"Ga": 5.44, "Nb": 1.81}, "method": "Learned potentials made this structure. NEP89 quenched the two films, and PET-MAD relaxed them, and then, with every mass set to 25 u, melted the middle of the stack at 5000 K, held it at 3200 K for 4.5 ps, cooled it to 1400 K in 9 ps and then to 100 K, and relaxed it. r²SCAN at 500 eV (PAW, Γ point, dipole correction) then relaxed it for up to 12 steps, towards 0.12 eV/Å. Atoms tagged 0 stayed where the potentials put them, and those tagged 2 moved as one body. The undoped stacks' and crystalline oxides' values were calculated beforehand in the DFT code, with the same PAW files. A threshold shift is the vacuum step of a blank, which is the same stack with a layer of HfO₂, less this stack's.", "check_against_measurements": "This method missed its check: for six elements, differences between mean shifts were 0.32 V off, where 0.25 was allowed and predicting no change gives 0.44. That supports a large change's direction, and not its size. The other quantities are unchecked. No measured shift was compared for Ga. No measured shift was compared for Nb.", "limits": "There is no silicon channel, gate metal or fixed charge, and the layer was put at the interface by hand. The potentials have no explicit long-range electrostatics. PET-MAD's energies favour large dipoles more than r²SCAN's do, so it probably exaggerates differences between layers. The slab's free faces can set its gap. The melt's height is fixed by an assumed volume for each oxide, which the added thickness mostly repeats.", "note": "This is one small glass. Its step scatters from glass to glass by 0.6 to 1.2 V, depending on the layer, so only the mean of many is a prediction. A state's shares are as the DFT code divides it among the atoms, and another division would give other shares.", "zero_of_the_shifts": "The blank only adds HfO₂ to HfO₂, which should shift nothing, yet its vacuum step lies 0.26 ± 0.05 V from that of the stack with no layer, for an unknown cause. So the zero of these shifts is unsure by about that much, and those from the blank were mostly more negative than the measured ones.", "threshold_shift_of_all_cells_V": {"mean": 0.107, "standard_error": 0.062, "cells": 126, "mean_from_the_stack_with_no_layer": 0.369}, "r2SCAN": {"vacuum_step_hafnia_less_silica_eV": -1.126, "slab_gap_eV": 3.499, "highest_filled_state_shares": {"Si": 0.0, "O": 0.95, "Hf": 0.05, "Ga": 0.0, "Nb": 0.0}, "lowest_empty_state_shares": {"Si": 0.02, "O": 0.34, "Hf": 0.01, "Ga": 0.04, "Nb": 0.59}, "threshold_shift_V": -0.347, "largest_force_left_eV_per_angstrom": 0.076, "dopants": {"Ga": {"effective_coordination_number": 3.74, "oxygen_bond_angstrom": 1.835, "share_of_its_oxygens_on_Si": 0.42, "share_of_its_oxygens_on_Hf": 0.42}, "Nb": {"effective_coordination_number": 3.85, "oxygen_bond_angstrom": 1.87, "share_of_its_oxygens_on_Si": 0.33, "share_of_its_oxygens_on_Hf": 0.33}}, "Si_O_Si_bridges": 41, "oxygens_on_one_Si": 14, "O_O_bonds": 0}, "structure_from_the_learned_potentials": {"cell_angstrom": [10.5, 10.5, 29.0], "elements": "Si Si O O O O O Si O O Si O O O Si O O O Si O O Si Si O O O O Si O O O O Si O Si O Si O Si O O O O O Si O Si Si Si O O Si Si O O O O O O Si O O O O O Si O Si Si O Si O O O O Hf O Hf Hf Hf O O O O O O Hf Hf Hf O O O Hf Hf Hf O O O O O Hf O O O O Hf Hf O O Hf O Hf O O O Hf Hf O O O Hf Hf O O Hf O Hf Hf O Hf O Hf O O O O O O O O O O O O O O Ga O O Ga O Nb O O Ga O O O Nb Ga O O Ga O O Ga", "tags": "0001110101000000110010010001101100011110110111111000000001011011000101102221221221121121121221121121222211112222121212121211112221221111111122221111111111111111111111", "positions_angstrom": [[7.484, 8.54, 6.268], [7.099, 0.85, 6.256], [1.597, 6.34, 5.925], [5.12, 0.433, 15.392], [5.961, 3.741, 12.096], [8.523, 10.143, 11.795], [4.735, 9.194, 8.934], [2.347, 10.261, 11.358], [6.748, 2.186, 5.39], [10.286, 2.446, 11.467], [2.865, 2.581, 6.393], [6.34, 3.605, 7.5], [8.898, 7.745, 6.314], [1.711, 3.65, 5.956], [1.023, 4.974, 6.567], [5.766, 0.5, 7.156], [4.047, 5.501, 11.224], [7.735, 2.0, 11.004], [5.43, 6.338, 6.031], [4.28, 2.982, 5.752], [3.909, 2.689, 13.986], [6.027, 9.98, 8.406], [9.657, 0.68, 8.086], [1.704, 3.299, 10.058], [5.428, 6.012, 7.646], [2.886, 7.628, 7.882], [1.308, 4.886, 8.169], [5.111, 4.332, 10.841], [1.582, 6.355, 10.415], [9.919, 5.189, 6.375], [6.625, 0.109, 9.769], [0.666, 6.309, 14.563], [6.574, 5.019, 8.283], [10.076, 2.051, 8.881], [5.82, 3.424, 5.959], [2.755, 1.029, 10.408], [8.034, 0.449, 10.479], [1.873, 4.96, 12.615], [2.594, 6.101, 11.691], [6.456, 7.503, 5.602], [7.624, 10.264, 15.71], [10.037, 4.653, 9.916], [7.07, 8.876, 7.816], [2.744, 7.408, 12.623], [7.15, 2.685, 12.379], [6.279, 4.891, 9.85], [1.454, 4.942, 14.17], [6.23, 0.026, 16.482], [9.873, 10.106, 12.691], [3.097, 2.569, 7.992], [2.08, 8.963, 5.796], [1.762, 10.338, 6.626], [2.645, 7.499, 6.278], [8.332, 1.097, 7.276], [2.472, 10.2, 8.07], [7.482, 9.965, 5.456], [10.321, 6.966, 8.326], [2.588, 8.986, 10.341], [4.007, 6.961, 5.588], [0.564, 5.791, 9.284], [3.21, 10.338, 12.757], [2.395, 1.121, 5.872], [9.154, 10.372, 9.397], [4.341, 3.096, 10.163], [0.201, 0.15, 6.956], [9.241, 6.435, 7.204], [7.943, 5.784, 7.896], [0.097, 3.096, 10.039], [3.154, 8.936, 8.804], [0.769, 10.225, 11.875], [2.977, 2.438, 9.617], [5.884, 4.93, 5.304], [5.607, 4.119, 21.68], [5.61, 7.62, 21.673], [8.135, 0.626, 21.874], [10.485, 7.602, 19.622], [8.132, 7.624, 21.871], [4.351, 0.619, 23.257], [5.296, 0.609, 19.514], [9.601, 4.122, 23.269], [2.881, 7.616, 21.864], [8.308, 3.598, 13.266], [3.81, 7.576, 17.789], [0.36, 0.632, 21.676], [3.979, 4.125, 17.664], [1.503, 5.828, 20.045], [4.352, 4.117, 23.263], [8.029, 2.441, 18.203], [2.633, 9.346, 18.37], [5.641, 2.371, 23.637], [6.813, 1.548, 13.451], [0.356, 4.12, 21.686], [9.601, 7.623, 23.258], [7.974, 5.782, 18.381], [0.092, 4.103, 19.554], [3.201, 2.365, 23.692], [1.52, 9.368, 20.021], [9.454, 2.405, 19.719], [0.392, 9.374, 23.62], [4.179, 9.237, 19.762], [1.769, 9.37, 22.153], [0.359, 7.618, 21.676], [2.885, 0.623, 21.867], [3.202, 9.367, 23.678], [8.201, 2.622, 15.935], [0.029, 0.644, 19.582], [5.348, 4.081, 19.494], [3.814, 0.512, 18.11], [8.451, 5.878, 23.691], [9.604, 0.624, 23.261], [5.612, 0.63, 21.678], [1.765, 2.37, 22.166], [5.908, 9.174, 17.287], [5.64, 9.371, 23.625], [4.187, 2.41, 19.674], [7.017, 5.872, 22.162], [2.675, 2.283, 18.262], [8.132, 4.123, 21.883], [2.971, 2.14, 16.183], [3.202, 5.872, 23.689], [5.329, 7.555, 19.495], [7.02, 9.374, 22.161], [8.73, 7.688, 18.345], [8.362, 5.918, 15.442], [3.397, 0.747, 14.642], [6.734, 2.303, 19.959], [4.35, 7.617, 23.252], [1.764, 5.867, 22.165], [8.454, 9.373, 23.689], [2.624, 5.838, 18.375], [0.391, 5.874, 23.637], [7.017, 2.374, 22.168], [6.707, 9.386, 19.89], [9.55, 9.382, 20.031], [1.473, 2.354, 19.996], [8.878, 0.51, 18.199], [6.751, 5.879, 20.041], [6.223, 6.728, 17.759], [9.474, 5.829, 19.84], [4.174, 5.835, 19.704], [8.453, 2.372, 23.696], [5.64, 5.871, 23.629], [0.393, 2.369, 23.64], [2.881, 4.119, 21.88], [10.036, 8.288, 16.236], [6.347, 1.128, 17.707], [5.237, 7.624, 16.501], [4.783, 7.483, 14.806], [9.719, 0.944, 13.744], [8.07, 1.188, 14.728], [2.773, 5.023, 15.157], [4.091, 3.696, 15.506], [1.376, 7.532, 18.142], [1.494, 4.129, 18.074], [3.298, 8.234, 14.11], [5.85, 4.244, 15.277], [9.207, 4.182, 17.968], [1.344, 0.579, 18.052], [9.631, 7.348, 14.892], [10.054, 2.792, 13.176], [6.721, 4.073, 18.07], [2.64, 9.48, 15.273], [8.177, 9.395, 18.743], [0.553, 3.628, 14.401], [9.715, 8.705, 13.504], [7.699, 4.214, 15.093]]}, "structure_after_r2SCAN": {"cell_angstrom": [10.5, 10.5, 29.0], "elements": "Si Si O O O O O Si O O Si O O O Si O O O Si O O Si Si O O O O Si O O O O Si O Si O Si O Si O O O O O Si O Si Si Si O O Si Si O O O O O O Si O O O O O Si O Si Si O Si O O O O Hf O Hf Hf Hf O O O O O O Hf Hf Hf O O O Hf Hf Hf O O O O O Hf O O O O Hf Hf O O Hf O Hf O O O Hf Hf O O O Hf Hf O O Hf O Hf Hf O Hf O Hf O O O O O O O O O O O O O O Ga O O Ga O Nb O O Ga O O O Nb Ga O O Ga O O Ga", "tags": "0001110101000000110010010001101100011110110111111000000001011011000101102221221221121121121221121121222211112222121212121211112221221111111122221111111111111111111111", "positions_angstrom": [[7.484, 8.54, 6.268], [7.099, 0.85, 6.256], [1.597, 6.34, 5.925], [5.228, -0.133, 15.015], [6.019, 3.644, 12.03], [8.446, 9.935, 11.707], [4.735, 9.194, 8.934], [2.247, 10.149, 11.274], [6.748, 2.186, 5.39], [10.377, 2.324, 11.443], [2.865, 2.581, 6.393], [6.34, 3.605, 7.5], [8.898, 7.745, 6.314], [1.711, 3.65, 5.956], [1.023, 4.974, 6.567], [5.766, 0.5, 7.156], [4.033, 5.369, 11.194], [7.852, 1.927, 10.91], [5.43, 6.338, 6.031], [4.28, 2.982, 5.752], [4.017, 2.234, 13.786], [6.027, 9.98, 8.406], [9.657, 0.68, 8.086], [1.725, 3.286, 10.039], [5.428, 6.012, 7.646], [2.886, 7.628, 7.882], [1.308, 4.886, 8.169], [5.12, 4.225, 10.811], [1.547, 6.257, 10.422], [9.919, 5.189, 6.375], [6.622, 0.095, 9.759], [0.585, 5.962, 14.44], [6.574, 5.019, 8.283], [10.076, 2.051, 8.881], [5.82, 3.424, 5.959], [2.669, 0.958, 10.382], [8.052, 0.356, 10.436], [1.904, 4.697, 12.558], [2.555, 5.896, 11.655], [6.456, 7.503, 5.602], [7.694, 9.692, 15.232], [10.023, 4.6, 9.918], [7.07, 8.876, 7.816], [2.628, 7.204, 12.587], [7.171, 2.544, 12.265], [6.265, 4.854, 9.838], [1.438, 4.62, 14.1], [6.328, -0.622, 16.075], [9.823, 9.787, 12.554], [3.097, 2.569, 7.992], [2.08, 8.963, 5.796], [1.762, 10.338, 6.626], [2.645, 7.499, 6.278], [8.332, 1.097, 7.276], [2.472, 10.2, 8.07], [7.482, 9.965, 5.456], [10.321, 6.966, 8.326], [2.564, 8.88, 10.302], [4.007, 6.961, 5.588], [0.528, 5.753, 9.279], [3.051, 10.142, 12.677], [2.395, 1.121, 5.872], [9.178, 10.314, 9.359], [4.362, 2.963, 10.164], [0.201, 0.15, 6.956], [9.241, 6.435, 7.204], [7.943, 5.784, 7.896], [0.12, 3.056, 10.051], [3.154, 8.936, 8.804], [0.666, 10.004, 11.696], [2.965, 2.375, 9.612], [5.884, 4.93, 5.304], [5.675, 3.417, 21.244], [5.677, 6.917, 21.237], [8.202, -0.077, 21.438], [10.597, 6.94, 19.184], [8.199, 6.922, 21.435], [4.418, -0.083, 22.821], [5.358, -0.071, 19.083], [9.668, 3.419, 22.833], [2.948, 6.914, 21.428], [8.345, 3.353, 13.195], [3.905, 6.894, 17.327], [0.428, -0.07, 21.24], [4.122, 3.497, 17.305], [1.575, 5.18, 19.604], [4.42, 3.415, 22.826], [8.112, 1.768, 17.848], [2.716, 8.688, 17.815], [5.708, 1.669, 23.201], [6.76, 1.319, 13.202], [0.424, 3.417, 21.25], [9.668, 6.92, 22.822], [8.099, 5.128, 17.95], [0.174, 3.436, 19.133], [3.269, 1.663, 23.256], [1.595, 8.666, 19.523], [9.552, 1.719, 19.321], [0.46, 8.672, 23.184], [4.247, 8.57, 19.257], [1.836, 8.668, 21.717], [0.426, 6.916, 21.239], [2.952, -0.08, 21.43], [3.269, 8.665, 23.242], [8.164, 2.115, 15.654], [0.107, -0.059, 19.155], [5.447, 3.438, 19.091], [3.905, -0.126, 17.638], [8.518, 5.175, 23.254], [9.672, -0.079, 22.824], [5.679, -0.073, 21.242], [1.832, 1.667, 21.73], [6.06, 8.502, 16.84], [5.708, 8.668, 23.188], [4.284, 1.736, 19.273], [7.084, 5.17, 21.726], [2.738, 1.604, 17.922], [8.2, 3.42, 21.447], [2.936, 1.712, 15.87], [3.27, 5.17, 23.252], [5.385, 6.873, 19.099], [7.087, 8.672, 21.725], [8.84, 7.03, 17.921], [8.408, 5.495, 15.47], [3.445, 0.311, 14.516], [6.816, 1.626, 19.546], [4.417, 6.914, 22.816], [1.832, 5.164, 21.729], [8.521, 8.67, 23.253], [2.698, 5.184, 17.93], [0.458, 5.172, 23.2], [7.084, 1.671, 21.732], [6.78, 8.693, 19.47], [9.621, 8.697, 19.641], [1.54, 1.656, 19.597], [8.953, -0.173, 17.793], [6.827, 5.182, 19.624], [6.309, 6.056, 17.411], [9.566, 5.167, 19.419], [4.231, 5.171, 19.292], [8.52, 1.67, 23.26], [5.708, 5.168, 23.193], [0.46, 1.667, 23.203], [2.948, 3.416, 21.444], [10.123, 8.055, 15.99], [6.446, 0.449, 17.319], [5.389, 6.923, 16.125], [4.908, 6.938, 14.429], [9.72, 0.61, 13.61], [7.986, 0.756, 14.414], [2.758, 4.678, 15.101], [4.126, 3.306, 15.256], [1.442, 6.832, 17.648], [1.608, 3.448, 17.693], [3.343, 7.733, 14.109], [5.856, 3.941, 15.04], [9.314, 3.5, 17.572], [1.424, -0.06, 17.62], [9.582, 7.045, 14.758], [10.052, 2.464, 13.156], [6.827, 3.419, 17.67], [2.791, 8.969, 15.317], [8.257, 8.715, 18.35], [0.6, 3.277, 14.343], [9.687, 8.345, 13.298], [7.704, 3.808, 15.004]]}, "run_times": ["melt and quench of 2 cells with the learned potential PET-MAD, 64 runs (166 atoms): 2,062 to 4,913 s each on 4 vCPUs (AMD EPYC, Intel Xeon).", "r²SCAN relaxation, 128 runs (166 atoms): 105 to 1,262 s each on 16 vCPUs (AMD EPYC, Intel Xeon).", "HSE06 single point, 4 runs (166 atoms): 441 to 734 s each on 16 vCPUs (AMD EPYC)."]}